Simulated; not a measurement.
{"formula": "La3Nb2N6", "space_group": "I4/mmm", "property": "phonon spectrum", "method": {"name": "harmonic phonons by finite displacements in r²SCAN", "program": "The DFT code for the forces and phonopy 4.13 for the interpolation, with our own scripts for the force constants and sums", "known_error": "In our tests on crystals that r²SCAN makes metals without moments, the entropy at 298 K was typically 2% from the measured one and at worst 13% too low (13 crystals), the highest optical frequency at Γ, without any longitudinal shift, typically 4% and at worst 14% (14), and the zone's boundary wasn't tested."}, "notes": ["The force constants are from frozen waves at 10 distinct wavevectors, on a superlattice that is at least 11 Å across.", "The electrons are smeared by 0.15 eV, which weakens any anomaly that comes from the Fermi surface.", "The sums over the modes are given whether or not the crystal survives to each temperature, and leave out anharmonicity, thermal expansion and the electrons' part.", "The k-points can move a metal's low modes far: in our tests a denser mesh raised one by half in one metal, and made a large imaginary one real in another.", "An instability that the Fermi surface causes between the calculated wavevectors could be missed, as could a weak one to a uniform strain.", "The Debye temperature is that of a Debye spectrum with the same mean frequency, and can lie far from the usual one, which rests on the sound waves.", "The dispersion's lines are in the reciprocal axes of the conventional cell, and run from Γ up to the wave that doubles the primitive cell.", "Wavevectors q are in the reciprocal axes of the conventional cell."], "values": {"has_imaginary_modes": false, "highest_frequency_cm-1": 841, "optical_frequencies_at_gamma_cm-1": [74, 74, 94, 94, 132, 132, 148, 148, 150, 152, 164, 181, 242, 242, 272, 272, 292, 292, 308, 319, 319, 351, 420, 452, 579, 579, 579, 579, 655, 710], "frequencies_at_zone_boundary_cm-1": {"q = (0, 0, 1)": [51, 51, 52, 52, 86, 86, 87, 104, 132, 132, 148, 153, 153, 190, 194, 242, 242, 270, 270, 298, 298, 300, 315, 315, 357, 427, 434, 579, 579, 579, 579, 658, 714], "q = (1/2, 1/2, 0)": [61, 64, 78, 80, 99, 101, 108, 127, 129, 137, 146, 175, 193, 197, 208, 209, 230, 324, 325, 332, 334, 343, 345, 363, 367, 517, 550, 609, 611, 638, 639, 824, 841], "q = (1/2, 0, 1/2)": [74, 95, 97, 98, 99, 114, 117, 119, 129, 158, 158, 168, 184, 202, 210, 224, 227, 288, 300, 346, 367, 380, 384, 397, 416, 445, 479, 537, 541, 641, 646, 743, 765]}, "dispersion_cm-1": {"(ζ, 0, 0)": {"ζ = 0": [0, 0, 0, 74, 74, 94, 94, 132, 132, 148, 148, 150, 152, 164, 181, 242, 242, 272, 272, 292, 292, 307, 319, 319, 351, 420, 452, 579, 579, 579, 579, 655, 710], "ζ = 1/2": [79, 87, 97, 98, 104, 107, 117, 123, 130, 158, 158, 169, 186, 199, 208, 224, 227, 288, 300, 352, 358, 383, 384, 397, 416, 446, 478, 537, 541, 641, 646, 743, 765], "ζ = 1": [51, 51, 52, 52, 86, 86, 87, 104, 132, 132, 148, 153, 153, 190, 194, 242, 242, 270, 270, 298, 298, 300, 315, 315, 357, 427, 434, 579, 579, 579, 579, 658, 714]}, "(ζ, ζ, 0)": {"ζ = 0": [0, 0, 0, 74, 74, 94, 94, 132, 132, 148, 148, 150, 152, 164, 181, 242, 242, 272, 272, 292, 292, 307, 319, 319, 351, 420, 452, 579, 579, 579, 579, 655, 710], "ζ = 1/4": [71, 79, 83, 87, 96, 106, 116, 123, 130, 133, 143, 164, 194, 206, 220, 261, 264, 285, 287, 308, 313, 333, 335, 369, 387, 463, 493, 595, 595, 615, 652, 726, 750], "ζ = 1/2": [61, 64, 78, 80, 99, 101, 108, 127, 129, 137, 146, 175, 193, 197, 208, 209, 230, 324, 325, 332, 334, 343, 345, 363, 367, 517, 550, 609, 611, 638, 639, 824, 841]}, "(0, 0, ζ)": {"ζ = 0": [0, 0, 0, 74, 74, 94, 94, 132, 132, 148, 148, 150, 152, 164, 181, 242, 242, 272, 272, 292, 292, 307, 319, 319, 351, 420, 452, 579, 579, 579, 579, 655, 710], "ζ = 1/2": [27, 27, 50, 69, 69, 89, 89, 132, 132, 135, 147, 151, 151, 175, 191, 242, 242, 271, 271, 295, 295, 304, 317, 317, 354, 421, 445, 579, 579, 579, 579, 656, 712], "ζ = 1": [51, 51, 52, 52, 86, 86, 87, 104, 132, 132, 148, 153, 153, 190, 194, 242, 242, 270, 270, 298, 298, 300, 315, 315, 357, 427, 434, 579, 579, 579, 579, 658, 714]}}, "density_of_states": {"bin_width_cm-1": 50, "percent_of_modes": [0, 15, 16, 11, 7, 8, 10, 9, 2, 2, 2, 5, 5, 2, 3, 2, 1]}, "mean_frequency_cm-1": 302, "mean_frequency_by_element_cm-1": {"La": 118, "Nb": 239, "N": 415}, "debye_temperature_of_the_mean_frequency_K": 579, "widest_gap_cm-1": 0, "zero_point_energy_meV_per_atom": 56.2, "vibrational_free_energy_meV_per_atom": {"50 K": 56, "100 K": 54, "200 K": 41, "298 K": 20, "600 K": -82, "1000 K": -274}, "vibrational_entropy_J_per_K_mol_atoms": {"50 K": 2.1, "100 K": 7.2, "200 K": 16.7, "298 K": 24.2, "600 K": 39.7, "1000 K": 51.9}, "isochoric_heat_capacity_J_per_K_mol_atoms": {"50 K": 4.6, "100 K": 10.4, "200 K": 17.1, "298 K": 20.3, "600 K": 23.5, "1000 K": 24.4}, "isochoric_specific_heat_at_298_K_J_per_g_K": 0.325, "mean_on_site_force_constant_N_per_m": {"La": 137, "Nb": 384, "N": 173}, "rms_displacement_along_one_axis_at_298_K_Å": {"La": 0.074, "Nb": 0.057, "N": 0.097}, "rms_displacement_along_one_axis_at_0_K_Å": {"La": 0.034, "Nb": 0.031, "N": 0.063}, "rms_displacement_by_axis_at_298_K_Å": {"La": {"c": 0.069, "perpendicular to c": 0.076}, "Nb": {"c": 0.061, "perpendicular to c": 0.055}, "N": {"c": 0.093, "perpendicular to c": 0.1}}}, "structure": {"cell": {"a": 4.077, "c": 20.146}, "sites": [["La", "2a", 0, 0, 0], ["La", "4e", 0, 0, 0.1798], ["Nb", "4e", 0, 0, 0.3982], ["N", "4e", 0, 0, 0.3019], ["N", "8g", 0, 0.5, 0.0853]], "relaxed_in": "r²SCAN", "starting_structure": "a measured one from the Crystallography Open Database"}, "ground_state": {"method": "r²SCAN", "program": "dft", "energy_above_hull_meV_per_atom": 0, "magnetic_order": "none"}, "notes_on_the_results": {"notes": ["The zone's boundary is listed only where a wave doubles the cell. The softest mode there has 63% of its kinetic energy on La, 27% on Nb and 10% on N, and moves the atoms mostly perpendicular to c. La moves furthest.", "The spectrum has no gap wider than 6 cm⁻¹."]}, "run_times": {"this_property": ["r²SCAN single point (11 atoms, 576 k-points): 22 s on 4 vCPUs (AMD EPYC).", "r²SCAN single point, 68 runs: from 23 s (11 atoms, 576 k-points) to 2.4 min (44 atoms, 144 k-points) on 16 vCPUs (AMD EPYC), summing to 97 min.", "phonopy, phonon spectrum and thermal properties from given force constants (11 atoms): 2 s on 4 vCPUs (AMD EPYC).", "phonopy, phonon density of states from given force constants (11 atoms): 2 s on 4 vCPUs (AMD EPYC).", "phonopy, phonon dispersion from given force constants (11 atoms): 2 s on 4 vCPUs (AMD EPYC).", "Together these used 26 vCPU-hours."]}}